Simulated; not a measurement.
{"material": "amorphous Al₀.₉B₀.₁O₁.₂₉N₀.₁₄ on GaN", "family": "amorphous insulators on GaN and silicon carbide", "design": {"channel": "GaN", "host": "Al", "guest": "B", "share": 0.1, "nitrogen": 0.1}, "what": "one cell of amorphous Al₀.₉B₀.₁O₁.₂₉N₀.₁₄", "formula": "Al46B5N7O66", "method": "Quenched from the melt with the learned potential PET-MAD, which also gave the vibrations, and relaxed with its cell in r²SCAN (our DFT code). The gap with vibrations is from one snapshot, so its difference from the gap at rest is noisy. A gap is at Γ. It passes over one filled level for every 20 anions, and up to as many empty ones that are spread over fewer than ten atoms. The optical permittivity is from r²SCAN in VASP.", "check_against_measurements": {"summary": "Barriers for holes were compared with 18 photoemission values from three groups, mostly of simple oxides on GaN. A change of insulator within one group's values was 0.63 eV off, against 1.03 eV for predicting no change, but among the metal oxides alone it was hardly better than predicting no change. Barriers for electrons failed the same check (1.6 eV off, no better than no change), and oxynitrides, the interface's own dipole and the other properties are unchecked.", "properties": {"barrier for holes": {"bar": "missed, with an error in a change of 0.63 eV, where 0.5 was allowed and predicting no change gives 1.03", "least_change_taken_as_resolved": "0.65 eV"}}, "failed": {"barrier for electrons": "an error in a change of 1.63 eV, against a bar of 0.50 and 1.60 for predicting no change"}}, "known_limit": "Against 12 measured cases on GaN and SiC, ten of this method's conduction edges were within about 0.8 eV, as often high as low. MgO's was about 3 eV too low, and that of an oxide of Al and Ti 1.5 eV too high. So a change in the barrier for electrons between insulators was no better than predicting none.", "caveats": ["By our own rule, a cell is partly crystallised if its cations' strongest Bragg peak is over half a perfect crystal's. Glassy ones have 0.15 to 0.4 of it, and some lie between.", "The hybrid's gaps of these glasses can miss those of real films by about 2 eV either way. Silica's is 9.9 eV against a measured 8.9 (Afanas'ev and Stesmans, 2000), and MgO's barriers on GaN are 2.3 eV for holes and 0.1 for electrons, against a measured 1.2 and 2.8 (Supardan and colleagues, 2019)."], "quench_ps": 13.8, "partly_crystallised": false, "gap_ev": {"r2scan": 4.236, "hse06": 5.219, "dielectric_dependent_pbe0": 7.105, "dielectric_dependent_pbe0_with_vibrations": 6.687}, "cations": {"Al": {"anions_around": 4.283, "median_bond_angstrom": 1.814}, "B": {"anions_around": 3.2, "median_bond_angstrom": 1.4}}, "largest_force_left_ev_angstrom": 0.066, "structure_from_learned_potential": {"lattice_angstrom": [[11.432, 0.0, 0.0], [0.0, 11.432, 0.0], [0.0, 0.0, 11.432]], "sites_fractional": [["O", 0.1454, 0.1372, 0.3355], ["B", 0.0223, 0.7236, 0.7835], ["N", 0.0325, 0.9202, 0.2485], ["Al", 0.7455, 0.4148, 0.7255], ["Al", 0.0949, 0.1914, 0.4712], ["Al", 0.6273, 0.3388, 0.1406], ["Al", 0.5657, 0.7413, 0.3076], ["O", 0.5528, 0.9012, 0.2869], ["O", 0.2045, 0.5537, 0.741], ["O", 0.8619, 0.7294, 0.0337], ["Al", 0.797, 0.1198, 0.116], ["Al", 0.9704, 0.6245, 0.3783], ["Al", 0.5146, 0.2647, 0.7897], ["Al", 0.4355, 0.7462, 0.9169], ["O", 0.8397, 0.1456, 0.9742], ["O", 0.283, 0.2647, 0.057], ["Al", 0.1806, 0.867, 0.2494], ["O", 0.7078, 0.3503, 0.0035], ["Al", 0.5666, 0.0032, 0.9849], ["O", 0.4475, 0.1763, 0.6705], ["O", 0.3283, 0.6587, 0.0055], ["Al", 0.3085, 0.1475, 0.3449], ["Al", 0.8927, 0.0319, 0.8778], ["B", 0.339, 0.5325, 0.0337], ["Al", 0.312, 0.6124, 0.2529], ["Al", 0.5589, 0.5084, 0.912], ["Al", 0.5822, 0.7776, 0.5582], ["Al", 0.7179, 0.2266, 0.9108], ["O", 0.8596, 0.5063, 0.1235], ["O", 0.6194, 0.4596, 0.2244], ["O", 0.65, 0.7006, 0.4357], ["O", 0.2017, 0.2694, 0.7605], ["Al", 0.9755, 0.0095, 0.6194], ["O", 0.462, 0.5015, 0.0319], ["O", 0.2998, 0.4928, 0.1537], ["O", 0.0862, 0.2722, 0.9406], ["O", 0.0867, 0.3418, 0.4729], ["Al", 0.9391, 0.4084, 0.4763], ["O", 0.3167, 0.2957, 0.3169], ["N", 0.5747, 0.1554, 0.9133], ["N", 0.6067, 0.9389, 0.5806], ["O", 0.8897, 0.6997, 0.2727], ["Al", 0.4132, 0.9341, 0.3552], ["Al", 0.0971, 0.7788, 0.5548], ["Al", 0.1381, 0.0022, 0.0081], ["Al", 0.3458, 0.3418, 0.1757], ["O", 0.3772, 0.0488, 0.2429], ["Al", 0.4317, 0.2051, 0.0031], ["O", 0.41, 0.0642, 0.4526], ["O", 0.082, 0.6973, 0.8872], ["O", 0.3895, 0.2863, 0.8752], ["O", 0.7882, 0.9104, 0.3579], ["O", 0.1235, 0.5435, 0.5443], ["O", 0.0758, 0.1268, 0.0908], ["O", 0.8506, 0.9218, 0.5915], ["Al", 0.1028, 0.1664, 0.8177], ["O", 0.2109, 0.7207, 0.2594], ["Al", 0.7405, 0.6148, 0.5337], ["Al", 0.3613, 0.6708, 0.4854], ["Al", 0.2293, 0.6284, 0.876], ["O", 0.8707, 0.3485, 0.6027], ["O", 0.3082, 0.5528, 0.4003], ["O", 0.9355, 0.7991, 0.7936], ["O", 0.2531, 0.9254, 0.3874], ["O", 0.7221, 0.2322, 0.1902], ["O", 0.3587, 0.9382, 0.6348], ["Al", 0.2445, 0.9809, 0.5348], ["O", 0.826, 0.4899, 0.8347], ["O", 0.0048, 0.762, 0.4398], ["O", 0.6658, 0.6975, 0.1952], ["O", 0.3168, 0.3657, 0.5613], ["O", 0.0551, 0.6822, 0.6736], ["O", 0.2464, 0.7483, 0.5615], ["Al", 0.6791, 0.9801, 0.268], ["O", 0.5168, 0.6377, 0.8391], ["O", 0.8758, 0.5583, 0.4824], ["O", 0.6651, 0.5703, 0.0096], ["Al", 0.944, 0.4174, 0.221], ["Al", 0.2432, 0.3282, 0.9128], ["O", 0.4599, 0.6527, 0.2286], ["O", 0.7488, 0.1066, 0.6118], ["Al", 0.5692, 0.5856, 0.6966], ["O", 0.1843, 0.0556, 0.877], ["O", 0.52, 0.8642, 0.9507], ["N", 0.4594, 0.6811, 0.6132], ["O", 0.6765, 0.4974, 0.6065], ["B", 0.3432, 0.0117, 0.1291], ["Al", 0.4771, 0.0395, 0.5945], ["Al", 0.7457, 0.0015, 0.4896], ["O", 0.687, 0.7068, 0.6528], ["Al", 0.572, 0.5775, 0.1433], ["Al", 0.2201, 0.4364, 0.4726], ["Al", 0.9237, 0.8424, 0.3235], ["Al", 0.3508, 0.7855, 0.6752], ["O", 0.3114, 0.759, 0.8181], ["N", 0.9662, 0.1066, 0.751], ["O", 0.9914, 0.9446, 0.9688], ["Al", 0.7956, 0.2099, 0.3225], ["Al", 0.791, 0.4843, 0.9806], ["O", 0.8921, 0.1167, 0.2391], ["O", 0.7582, 0.9718, 0.838], ["Al", 0.9561, 0.7958, 0.9482], ["O", 0.2173, 0.1365, 0.5555], ["N", 0.2422, 0.9439, 0.1162], ["O", 0.4858, 0.2826, 0.1281], ["B", 0.0617, 0.2437, 0.0563], ["O", 0.697, 0.102, 0.3759], ["Al", 0.3015, 0.2447, 0.6445], ["Al", 0.8071, 0.6578, 0.1507], ["O", 0.2595, 0.4826, 0.9442], ["O", 0.1048, 0.9281, 0.5907], ["O", 0.0264, 0.4982, 0.3209], ["Al", 0.8579, 0.2054, 0.6615], ["O", 0.0173, 0.3184, 0.1345], ["O", 0.4381, 0.7861, 0.4122], ["Al", 0.7303, 0.9613, 0.6918], ["Al", 0.0414, 0.0736, 0.2362], ["B", 0.1343, 0.5801, 0.6547], ["O", 0.8713, 0.3393, 0.3482], ["N", 0.5806, 0.4153, 0.7849], ["O", 0.6864, 0.01, 0.1146], ["O", 0.421, 0.0532, 0.0445], ["O", 0.7669, 0.2645, 0.7736], ["O", 0.9643, 0.1269, 0.5158]]}, "structure_after_r2scan": {"lattice_angstrom": [[11.285, 0.096, -0.057], [0.096, 11.52, -0.105], [-0.057, -0.105, 11.349]], "sites_fractional": [["O", 0.1492, 0.1368, 0.336], ["B", 0.0178, 0.7276, 0.7793], ["N", 0.0314, 0.9195, 0.2471], ["Al", 0.7506, 0.4127, 0.7233], ["Al", 0.1065, 0.2024, 0.471], ["Al", 0.6251, 0.3331, 0.1466], ["Al", 0.5686, 0.735, 0.3071], ["O", 0.5441, 0.8856, 0.2675], ["O", 0.2035, 0.5586, 0.7398], ["O", 0.8599, 0.7248, 0.034], ["Al", 0.7938, 0.1231, 0.127], ["Al", 0.9747, 0.6262, 0.3826], ["Al", 0.5148, 0.2602, 0.7899], ["Al", 0.4347, 0.7437, 0.9213], ["O", 0.8345, 0.1405, 0.9785], ["O", 0.2797, 0.2648, 0.0574], ["Al", 0.1804, 0.8636, 0.2456], ["O", 0.7023, 0.3409, 0.0045], ["Al", 0.5677, 0.0016, 0.9798], ["O", 0.449, 0.1784, 0.6686], ["O", 0.3263, 0.6567, 0.0084], ["Al", 0.314, 0.1485, 0.3434], ["Al", 0.887, 0.0309, 0.8745], ["B", 0.3347, 0.53, 0.0351], ["Al", 0.3101, 0.6089, 0.2558], ["Al", 0.5569, 0.4998, 0.9138], ["Al", 0.5823, 0.7863, 0.5502], ["Al", 0.7183, 0.2202, 0.904], ["O", 0.8575, 0.4993, 0.1293], ["O", 0.6114, 0.4552, 0.2289], ["O", 0.6509, 0.6938, 0.4368], ["O", 0.1944, 0.2702, 0.7622], ["Al", 0.9858, 0.0218, 0.62], ["O", 0.4586, 0.496, 0.0327], ["O", 0.2969, 0.4905, 0.1558], ["O", 0.0804, 0.2702, 0.9467], ["O", 0.0948, 0.3506, 0.4783], ["Al", 0.9412, 0.4144, 0.4788], ["O", 0.32, 0.2962, 0.3208], ["N", 0.5724, 0.1522, 0.9094], ["N", 0.6154, 0.9477, 0.5818], ["O", 0.894, 0.6985, 0.2732], ["Al", 0.4153, 0.9315, 0.3499], ["Al", 0.1058, 0.7892, 0.5507], ["Al", 0.1355, 0.9981, 0.0064], ["Al", 0.3453, 0.3402, 0.1777], ["O", 0.377, 0.0473, 0.2403], ["Al", 0.4289, 0.2017, 0.0007], ["O", 0.4089, 0.0577, 0.4536], ["O", 0.0767, 0.7027, 0.8849], ["O", 0.3863, 0.2863, 0.874], ["O", 0.7822, 0.9067, 0.3542], ["O", 0.1277, 0.5554, 0.5391], ["O", 0.0719, 0.1213, 0.0938], ["O", 0.8531, 0.9514, 0.5853], ["Al", 0.0967, 0.168, 0.8204], ["O", 0.2068, 0.7169, 0.2596], ["Al", 0.7493, 0.6289, 0.5421], ["Al", 0.3707, 0.6742, 0.4884], ["Al", 0.226, 0.6306, 0.8778], ["O", 0.8743, 0.3644, 0.6125], ["O", 0.3165, 0.5547, 0.4051], ["O", 0.9204, 0.793, 0.7898], ["O", 0.2564, 0.9186, 0.3846], ["O", 0.7247, 0.2373, 0.2049], ["O", 0.3648, 0.9409, 0.6386], ["Al", 0.2553, 0.9883, 0.5298], ["O", 0.8297, 0.4698, 0.8441], ["O", 0.0052, 0.7665, 0.4419], ["O", 0.6672, 0.6876, 0.1952], ["O", 0.3222, 0.3761, 0.5753], ["O", 0.0601, 0.6955, 0.6696], ["O", 0.2544, 0.7507, 0.5638], ["Al", 0.6697, 0.9679, 0.2566], ["O", 0.5115, 0.6288, 0.8431], ["O", 0.8807, 0.5653, 0.49], ["O", 0.6642, 0.5604, 0.0109], ["Al", 0.9346, 0.407, 0.2319], ["Al", 0.2371, 0.3287, 0.9149], ["O", 0.4582, 0.6492, 0.2325], ["O", 0.77, 0.1647, 0.5146], ["Al", 0.5444, 0.5613, 0.7005], ["O", 0.1801, 0.0561, 0.8774], ["O", 0.522, 0.8617, 0.9445], ["N", 0.4702, 0.6848, 0.6194], ["O", 0.6826, 0.5254, 0.6279], ["B", 0.3429, 0.0078, 0.1249], ["Al", 0.4819, 0.0408, 0.5979], ["Al", 0.7341, 0.0129, 0.4823], ["O", 0.7208, 0.7512, 0.6379], ["Al", 0.5706, 0.5708, 0.145], ["Al", 0.227, 0.4423, 0.4786], ["Al", 0.9227, 0.8428, 0.3226], ["Al", 0.3556, 0.7917, 0.681], ["O", 0.31, 0.7595, 0.821], ["N", 0.9588, 0.1113, 0.7535], ["O", 0.9884, 0.9409, 0.9632], ["Al", 0.7799, 0.2024, 0.3537], ["Al", 0.7902, 0.4699, 0.988], ["O", 0.8866, 0.114, 0.2559], ["O", 0.7596, 0.9618, 0.8258], ["Al", 0.9475, 0.7954, 0.9474], ["O", 0.2293, 0.1444, 0.5531], ["N", 0.2443, 0.9367, 0.1115], ["O", 0.4843, 0.2769, 0.1287], ["B", 0.0577, 0.2384, 0.0621], ["O", 0.6626, 0.0862, 0.3538], ["Al", 0.3024, 0.2513, 0.6499], ["Al", 0.8113, 0.6522, 0.1516], ["O", 0.2523, 0.4834, 0.945], ["O", 0.1142, 0.9371, 0.5883], ["O", 0.0202, 0.4939, 0.3267], ["Al", 0.8607, 0.213, 0.639], ["O", 0.0128, 0.3112, 0.1433], ["O", 0.4506, 0.7917, 0.4239], ["Al", 0.7496, 0.8935, 0.6882], ["Al", 0.0367, 0.0727, 0.2416], ["B", 0.1369, 0.5911, 0.6512], ["O", 0.8678, 0.3358, 0.3592], ["N", 0.573, 0.4121, 0.7784], ["O", 0.6845, 0.0105, 0.1074], ["O", 0.4185, 0.0511, 0.0395], ["O", 0.7513, 0.2518, 0.7553], ["O", 0.9849, 0.1449, 0.532]]}, "run_times": ["r²SCAN and HSE06 on the channel's crystal in our DFT code (4 atoms): 11 s on 16 vCPUs (Intel Xeon).", "melt, quench and vibrations of the glass with PET-MAD, 6 runs (124 atoms): 2,719 to 2,850 s each on 4 vCPUs (AMD EPYC).", "r²SCAN relaxation of the glass in our DFT code, 6 runs (124 atoms): 124 to 385 s each on 16 vCPUs (AMD EPYC, Intel Xeon).", "levels of the glass in our DFT code, once with HSE06 and twice with dielectric-dependent PBE0, 6 runs (124 atoms): 213 to 291 s each on 16 vCPUs (Intel Xeon).", "melt and quench of the insulator on the channel with PET-MAD, 10 runs (310 atoms): 1,317 to 3,810 s each on 16 vCPUs (AMD EPYC, Intel Xeon).", "r²SCAN relaxation of the stack in our DFT code, 10 runs (400 atoms): 269 to 1,374 s each on 16 vCPUs (AMD EPYC, Intel Xeon)."]}